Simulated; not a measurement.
{"formula": "Na3ThPu2Se6", "space_group": "C2/m", "property": "Bader charges", "method": {"name": "r²SCAN+rVV10, with Bader's analysis of the density", "program": "our DFT code", "known_error": "In our tests on over 100 crystals, our DFT code's and VASP's mean charges of an element differed by 0.01 e in the median, and by about 0.3 e at most, in perchlorates, where our DFT code's match a calculation with all the electrons."}, "notes": ["A Bader charge is not an oxidation state: in a salt it's usually smaller, and in an alloy it also counts how the atoms share the space.", "Our own script averages the atoms' charges, and gives any maximum of the density on a bond between two like atoms of a non-metal or metalloid to those atoms.", "Electrons between the atoms, as in an electride, count as an atom's unless the density has a maximum there.", "The values leave out spin–orbit coupling.", "The remaining notes are on the crystal's structure and ground state.", "A partly filled 5f shell has several states in r²SCAN, and a calculation can end in one that is up to 0.1 eV per atom above the lowest, with another gap and another ranking of the magnetic orders. In our tests, r²SCAN's volumes for metals with moments on plutonium ran from 6% too small to 10% too large.", "The ground state's moments on plutonium are the spins alone, without the orbital moments that spin–orbit coupling brings. The real moments on plutonium, and their order, may be quite different, and in many such metals they vanish.", "r²SCAN+rVV10 can give a metal moments that are too large, or that the real one lacks, and can choose the wrong order."], "caution": "The crystal's structure or ground state is in some doubt; see the notes after the results.", "values": {"mean_charges_e": {"Na": 0.86, "Th": 2.2, "Pu": 1.6, "Se": -1.33}, "mean_basin_volumes_Å3": {"Na": 9.7, "Th": 22.1, "Pu": 22.4, "Se": 37.6}}, "structure": {"cell": {"a": 7.348, "b": 12.794, "c": 7.272, "beta": 109.82}, "sites": [["Na", "2a", 0, 0, 0], ["Na", "4g", 0, 0.3314, 0], ["Th", "2d", 0, 0.5, 0.5], ["Pu", "4h", 0, 0.1666, 0.5], ["Se", "4i", 0.2501, 0, 0.7386], ["Se", "8j", 0.2439, 0.336, 0.74]], "relaxed_in": "r²SCAN+rVV10", "starting_structure": "a calculated one from the Alexandria database"}, "ground_state": {"method": "r²SCAN+rVV10", "program": "our DFT code", "energy_above_hull_meV_per_atom": 8, "magnetic_order": "ferromagnetic", "kind_of_order_is_decided_in_this_method": false}, "notes_on_the_results": {"notes": ["The remaining notes are on the crystal's structure and ground state.", "The magnetic order is undecided, since the lowest states are too close to rank with confidence.", "The ground state's Fermi level lies about 0.1 eV above a gap of about 0.3 eV, with 1 electron between them for every 12 atoms. DFT can miss strong correlation in the 5f bands of plutonium, so the real states at the Fermi level may be quite different."]}, "run_times": {"this_property": ["Our DFT code, r²SCAN+rVV10 single point with Bader charges (12 atoms, 288 k-points, spin-polarised): 3.5 min on 16 vCPUs (Intel Xeon)."]}}